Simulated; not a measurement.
{"formula": "La2Nb3O8S2", "space_group": "Pnnm", "property": "Bader charges", "method": {"name": "r²SCAN, with Bader's analysis of the density", "program": "our DFT code", "known_error": "In our tests on over 100 crystals, our DFT code's and VASP's mean charges of an element differed by 0.01 e in the median, and by about 0.3 e at most, in perchlorates, where our DFT code's match a calculation with all the electrons."}, "notes": ["Sites are numbered by element in the order of the structure's list, and are given only where an element's atoms differ by 0.05 e or more.", "A Bader charge is not an oxidation state: in a salt it's usually smaller, and in an alloy it also counts how the atoms share the space.", "Our own script averages the atoms' charges, and gives any maximum of the density on a bond between two like atoms of a non-metal or metalloid to those atoms."], "structure": {"cell": {"a": 9.879, "b": 11.881, "c": 7.648}, "sites": [["La", "4g", 0.2046, 0.3385, 0], ["La", "4g", 0.2707, 0.8484, 0], ["Nb", "4e", 0, 0, 0.288], ["Nb", "8h", 0.1364, 0.5841, 0.2502], ["O", "4g", 0.1334, 0.5531, 0], ["O", "4g", 0.3496, 0.0498, 0], ["O", "8h", 0.0543, 0.3959, 0.2562], ["O", "8h", 0.1972, 0.9749, 0.2653], ["O", "8h", 0.2133, 0.7236, 0.2498], ["S", "4g", 0.0201, 0.1345, 0], ["S", "4g", 0.4816, 0.6544, 0]], "relaxed_in": "r²SCAN", "starting_structure": "a calculated one from the Materials Project"}, "values": {"mean_charges_e": {"La": 2.19, "Nb": 2.61, "O": -1.24, "S": -1.13}, "charges_of_unlike_sites_e": {"Nb1": 2.14, "Nb2": 2.85, "O1": -1.23, "O2": -1.24, "O3": -1.26, "O4": -1.28, "O5": -1.2, "S1": -1.17, "S2": -1.09}, "mean_basin_volumes_Å3": {"La": 18.0, "Nb": 10.3, "O": 13.0, "S": 26.6}}, "ground_state": {"method": "r²SCAN", "program": "our DFT code", "energy_above_hull_meV_per_atom": 0, "magnetic_order": "none"}, "notes_on_the_results": {"notes": ["The remaining notes are on the crystal's structure and ground state.", "At its size, the gap in r²SCAN is typically 20 to 40% too narrow, by our tests, and can be under half the real one."]}, "run_times": {"this_property": ["Our DFT code, r²SCAN single point with Bader charges (60 atoms, 54 k-points): 79 s on 16 vCPUs (Intel Xeon)."]}}